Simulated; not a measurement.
{"formula": "CuMnAsO6", "space_group": "P-31c", "property": "relaxed structure and formation energy", "method": {"name": "r²SCAN+U (U = 3 eV on Cu and 1.7 eV on Mn)", "program": "dft", "known_error": "On oxides, oxysalts and halides of mono- and divalent Cu in our tests, each left out of the fit of its elements' energies, it missed measured formation enthalpies by 0.02 eV per atom on average. Its competing phases and elements may have used any of our builds. Put on one zero, their energies agreed within 0.13 meV per atom in nine of ten, but about one magnetic run in fifty ended in another state."}, "notes": ["A learned potential took the relaxation's first steps, and DFT finished it. No distortion of lower symmetry was looked for, except any that an order of spins or orbitals brings, so the crystal may be unstable against one.", "The hull is built from a list of measured and predicted phases of these elements, in the same method. Most of those were relaxed by a learned potential and then loosely by DFT, which in a few left the potential's cell as it was.", "The energies of the metals with a U, and of O₂, F₂ and Cl₂, each have a shift that is fitted to measured formation enthalpies.", "The formation energy is relative to Cu's fitted energy, Mn's fitted energy, black As (not its usual form) and O₂'s fitted energy.", "Our list of phases has no other structure of this formula, so none was compared.", "r²SCAN+U can choose the wrong magnetic order, or give one to a crystal that really has none."], "caution": "Some of these results are doubtful; see the notes after them.", "values": {"formation_energy_eV_per_atom": -1.241, "energy_above_hull_meV_per_atom": 112, "band_gap_eV": 0.0, "states_at_fermi_level_per_eV_per_atom": 0.24, "unenhanced_sommerfeld_coefficient_mJ_per_K2_per_mol_of_atoms": 0.58, "density_g_per_cm3": 5.63, "volume_Å3_per_atom": 9.48, "magnetic_order": "ferrimagnetic", "kind_of_order_is_decided_in_this_method": true, "net_moment_μB_per_formula_unit": 1.0, "dimensions_of_bonding": 3, "is_polar": false, "nearest_neighbours_Å": {"As–O": 1.83, "Mn–O": 1.87, "Cu–O": 2.05}, "neighbours": {"Cu": "6 O at 2.05 Å [CuO₆ octahedron]", "Mn": "6 O at 1.87 Å [MnO₆ octahedron, angles 82 to 94°]", "As": "6 O at 1.83 Å [AsO₆ octahedron, angles 84 to 92°]", "O": "1 As at 1.83 Å, 1 Mn at 1.87 Å and 1 Cu at 2.05 Å"}, "shortest_distances_of_other_pairs_Å": {"Cu–Mn": 3.5}, "lowest_mixture_of_other_formulas": [{"formula": "Cu3(AsO4)2", "space_group": "P2_1/c", "share_of_atoms": 0.361, "formation_energy_eV_per_atom": -1.177, "structure_is_from": "the Materials Project"}, {"formula": "MnO2", "space_group": "P4_2/mnm", "share_of_atoms": 0.333, "formation_energy_eV_per_atom": -1.836, "structure_is_from": "the Materials Project"}, {"formula": "CuAs2O6", "space_group": "C2/m", "share_of_atoms": 0.25, "formation_energy_eV_per_atom": -1.266, "structure_is_from": "Alexandria"}, {"formula": "O2", "share_of_atoms": 0.056}], "energy_above_that_mixture_meV_per_atom": 112}, "structure": {"cell": {"a": 4.797, "c": 8.563}, "sites": [["Cu", "2b", 0, 0, 0], ["Mn", "2c", "1/3", "2/3", 0.25], ["As", "2d", "2/3", "1/3", 0.25], ["O", "12i", 0.0079, 0.3601, 0.6316]], "relaxed_in": "r²SCAN+U (U = 3 eV on Cu and 1.7 eV on Mn)", "before_relaxation": {"source": "a calculated one from the Alexandria database", "space_group": "P-31c", "cell": {"a": 4.916, "c": 8.636}, "sites": [["Cu", "2b", 0, 0, 0], ["Mn", "2c", "1/3", "2/3", 0.25], ["As", "2d", "2/3", "1/3", 0.25], ["O", "12i", 0.0088, 0.3581, 0.6324]]}}, "notes_on_the_results": {"notes": ["The states at the Fermi level are averaged over about 0.1 eV. Its bands overlap so little that this average may be what gives it most of them, so they and the Sommerfeld coefficient are only rough.", "Through its 6 O, Cu shares corners with 6 Mn and 6 As. Through its 6 O, Mn shares edges with 3 As, and corners with 6 Cu. Through its 6 O, As shares edges with 3 Mn, and corners with 6 Cu.", "The Cu and Mn ions lie on a symmetry axis and, by a rough count from the net moment, may have their d level partly filled, and no run started from a Jahn–Teller distortion that alternates from ion to ion. So r²SCAN+U could have missed a gap that needs such a distortion, or an order of the orbitals or charges.", "Occupations of the d shells' natural orbitals, out of 1 for each spin, with U = 3 eV on Cu and 1.7 eV on Mn: Cu, majority 0.99 × 5 and minority 0.99 × 3, 0.55 × 2; Mn, majority 0.99, 0.97 × 2, 0.49 × 2 and minority 0.34 × 2, 0.14 × 2, 0.13.", "The electrons with a U may settle in several states, and this is the lowest that a search found in this cell.", "It has no gap, as the valence and conduction bands overlap, by at least 0.06 eV.", "The crystal comes out as a metal with its U, which suits insulators: a U favours moments, and an order of charges or orbitals that would open a gap can be missed."]}, "run_times": {"relaxation_and_ground_state": ["The learned potential PET-OMat, first guess at the structure, which DFT may not use (18 atoms): 9 s on 4 vCPUs (AMD EPYC).", "r²SCAN+U single point, 17 runs (18 atoms): from 9 s (48 k-points, spin-polarised, light settings) to 3.0 min (75 k-points, spin-polarised) on 4 vCPUs (AMD EPYC), summing to 11 min.", "r²SCAN+U single point, 11 runs (spin-polarised): from 11 s (18 atoms, 196 k-points, light settings) to 96 s (36 atoms, 300 k-points) on 16 vCPUs (AMD EPYC), summing to 6.1 min.", "r²SCAN+U search for the lowest filling of the orbitals, 2 runs (18 atoms, 18 k-points, spin-polarised, light settings): 13 s to 6.0 min each on 4 vCPUs (AMD EPYC).", "r²SCAN+U relaxation, 3 runs (spin-polarised): from 23 s (18 atoms, 320 k-points, 6 steps) to 97 s (36 atoms, 128 k-points, 7 steps) on 16 vCPUs (AMD EPYC), summing to 2.4 min.", "r²SCAN+U single point, 3 runs (18 atoms, spin-polarised, light settings): from 16 s to 17 s (both of those: 196 k-points) on 16 vCPUs (AMD EPYC), summing to 49 s.", "r²SCAN+U single point with band energies, 4 runs (18 atoms, 600 k-points, spin-polarised): from 20 s (bands at 42 k-points) to 73 s (bands at 476 k-points) on 16 vCPUs (AMD EPYC), summing to 2.5 min.", "Together these used 4.3 vCPU-hours."]}}